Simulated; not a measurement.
{"formula": "Cu2Zn4Al", "space_group": "Cmmm", "property": "relaxed structure and formation energy", "method": {"name": "r²SCAN", "program": "dft", "known_error": "On alloys and other crystals with few anions or none in our tests, it missed measured formation enthalpies by 0.05 eV per atom and volumes by 1.5% on average. Its competing phases and elements may have used any of our builds. Put on one zero, their energies agreed within 0.13 meV per atom in nine of ten, but about one magnetic run in fifty ended in another state."}, "notes": ["A learned potential took the relaxation's first steps, and DFT finished it. No distortion of lower symmetry was looked for, except any that an order of spins or orbitals brings, so the crystal may be unstable against one.", "The hull is built from a list of measured and predicted phases of these elements, in the same method. Most of those were relaxed by a learned potential and then loosely by DFT, which in a few left the potential's cell as it was.", "In our tests the cohesive energies of 22 transition metals missed by 0.4 eV per atom on average, and a compound carries its elements' errors in proportion.", "The states at the Fermi level are averaged over about 0.1 eV.", "A label such as Zn1 counts that element's sites, in the structure's order.", "The formation energy is relative to fcc Cu, hcp Zn and fcc Al.", "Our list of phases has no other structure of this formula, so none was compared."], "values": {"formation_energy_eV_per_atom": -0.055, "energy_above_hull_meV_per_atom": 69, "cohesive_energy_eV_per_atom": 2.52, "band_gap_eV": 0.0, "states_at_fermi_level_per_eV_per_atom": 0.2, "unenhanced_sommerfeld_coefficient_mJ_per_K2_per_mol_of_atoms": 0.46, "density_g_per_cm3": 7.35, "volume_Å3_per_atom": 13.41, "magnetic_order": "none", "dimensions_of_bonding": 3, "is_polar": false, "nearest_neighbours_Å": {"Cu–Cu": 2.35, "Cu–Zn": 2.49, "Zn–Zn": 2.6, "Al–Al": 2.71}, "neighbours": {"Cu": "3 Cu (1 at 2.35 and 2 at 2.71 Å), 4 Zn (2 at 2.49 and 2 at 2.60 Å) and 4 Al at 2.73 Å", "Zn1": "2 Cu at 2.49 Å, 8 Zn (4 at 2.60, 2 at 2.71 and 2 at 2.79 Å) and 2 Al at 2.91 Å [anticuboctahedron]", "Zn2": "10 Zn at 2.60 to 2.79 Å and 2 Cu at 2.60 Å [anticuboctahedron]", "Al": "2 Al at 2.71 Å, 8 Cu at 2.73 Å and 4 Zn at 2.91 Å"}, "lowest_mixture_of_other_formulas": [{"formula": "Cu17Zn35", "space_group": "P1", "share_of_atoms": 0.371, "formation_energy_eV_per_atom": -0.115, "structure_is_from": "the Materials Project"}, {"formula": "CuZn5", "space_group": "P-62m", "share_of_atoms": 0.343, "formation_energy_eV_per_atom": -0.062, "structure_is_from": "OQMD"}, {"formula": "Cu3ZnAl4", "space_group": "R-3m", "share_of_atoms": 0.286, "formation_energy_eV_per_atom": -0.21, "structure_is_from": "our own calculations"}], "energy_above_that_mixture_meV_per_atom": 69}, "structure": {"cell": {"a": 4.122, "b": 16.831, "c": 2.707}, "sites": [["Cu", "4i", 0, 0.0699, 0], ["Zn", "4i", 0, 0.3469, 0], ["Zn", "4j", 0, 0.2017, 0.5], ["Al", "2c", 0.5, 0, 0.5]], "relaxed_in": "r²SCAN", "before_relaxation": {"source": "a calculated one from the Alexandria database", "space_group": "Cmmm", "cell": {"a": 4.159, "b": 17.097, "c": 2.773}, "sites": [["Cu", "4i", 0, 0.0698, 0], ["Zn", "4i", 0, 0.3475, 0], ["Zn", "4j", 0, 0.2013, 0.5], ["Al", "2c", 0.5, 0, 0.5]]}}, "notes_on_the_results": {"notes": ["No lower state came from starting with parallel spins."]}, "run_times": {"relaxation_and_ground_state": ["The learned potential PET-MAD, first guess at the structure, which DFT may not use (7 atoms): 15 s on 4 vCPUs (AMD EPYC).", "r²SCAN single point, 5 runs (7 atoms): from 8 s (96 k-points, spin-polarised) to 28 s (864 k-points) on 4 vCPUs (Intel Xeon), summing to 79 s.", "r²SCAN relaxation (7 atoms, 378 k-points, 5 steps): 21 s on 4 vCPUs (Intel Xeon).", "r²SCAN relaxation (7 atoms, 864 k-points, 5 steps): 7 s on 16 vCPUs (Intel Xeon).", "r²SCAN single point with band energies (7 atoms, 480 k-points, bands at 366 k-points): 7 s on 16 vCPUs (Intel Xeon).", "Together these used 11 vCPU-minutes."]}}